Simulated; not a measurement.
{"formula": "Ag2BeSiS4", "space_group": "I-4", "property": "point defect", "of": {"defect": "Si vacancy"}, "method": {"name": "HSE06 supercell at one k-point, with the atoms held where r²SCAN left them after a search in PBEsol, and corrected for its size", "program": "VASP 6.6.1, with our DFT code for the band gap and the permittivities, and pydefect 0.10.1 for the correction", "known_error": "This sort of defect wasn't checked systematically, but donors' levels deeper than 0.1 eV were 0.3 eV from measured ones on average, and anion vacancies' 0.5 eV."}, "notes": ["Charges from +2 to −4 were calculated, in a supercell of 48 atoms whose images lie 10.1 Å apart. There, at one mean-value k-point, away from Γ, VASP relaxed 50 defect structures with PBEsol, and then, with r²SCAN, the best at each charge that the defect held. A relaxation stops, often at its first step in the second functional, once it is predicted to gain under 4 meV more in the first or 8 meV in the second, and that gain is counted. One that runs out of steps may have up to 50 meV left. The size correction (after Kumagai and Oba) uses a static permittivity of 8.1 to 8.6 by axis.", "The remaining notes are on the crystal's structure and ground state.", "r²SCAN puts Cu's and Ag's filled d levels too high, so such a compound's gap is typically 0.6 to 1.1 eV too narrow, and can close."], "caution": "Some of these results are doubtful; see the notes after them.", "values": {"host_band_gap_eV": 3.38, "stable_charges": [2, 0, -3, -4], "further_charges_may_be_stable": true, "transition_levels": [{"charges": "+2/0", "above_valence_band_eV": 0.86, "below_conduction_band_eV": 2.52}, {"charges": "0/-3", "above_valence_band_eV": null, "below_conduction_band_eV": null}, {"charges": "-3/-4", "above_valence_band_eV": null, "below_conduction_band_eV": null}]}, "structure": {"cell": {"a": 5.63, "c": 9.646}, "sites": [["Ag", "2a", 0, 0, 0], ["Ag", "2c", 0, 0.5, 0.25], ["Be", "2b", 0, 0, 0.5], ["Si", "2d", 0, 0.5, 0.75], ["S", "8g", 0.1858, 0.25, 0.6232]], "relaxed_in": "r²SCAN", "starting_structure": "a calculated one from the Alexandria database"}, "ground_state": {"method": "r²SCAN", "program": "our DFT code", "energy_above_hull_meV_per_atom": 0, "magnetic_order": "none"}, "notes_on_the_results": {"notes": ["VASP then ran HSE06 on seven of the defect's structures and on the perfect cell, with the atoms held. Those are the states that were stable in r²SCAN or might become so, and the hybrid hasn't tested any other charge. The valence-band top is the perfect cell's highest level, moved by r²SCAN's step from its k-point to the true top, and the gap of 3.4 eV is HSE06's by our DFT code.", "A hybrid can put a charge's structures and spins in another order than r²SCAN does, and tends to favour bonds between anions. So any other one that r²SCAN had relaxed was to be repeated too, if by r²SCAN's differences of energy it would come within 0.2 eV of being stable in HSE06, or within 0.8 eV where it has more such bonds than r²SCAN's choice. That added two runs, at a charge of +1 and −2, but none of them changes the stable states.", "As the Fermi level rises through the gap, the defect's charge goes from +2 to 0, then −3, then −4. (+2/0) lies 0.86 eV above the valence-band top and 2.52 eV below the conduction-band bottom. It takes more than one electron at once, but there the charge +1 lies 0.07 eV higher, so near that a negative U isn't shown.", "At a charge of −4, one Ag atom nearby moves 3.6 Å, into the empty site, and then has 4 S at 2.45 to 2.59 Å. At a charge of −3, with one unpaired electron and 61% of the atoms' spin on two S and one Ag, one Ag atom nearby moves 3.7 Å, into the empty site, and then has 4 S at 2.45 to 2.51 Å, while one other Ag atom moves 2.2 Å. At a charge of 0, one S atom nearby moves 1.7 Å towards the site, and then has 2 S at 2.08 to 2.11 Å. At a charge of +2, one S atom nearby moves 1.7 Å towards the site, and then has 2 S at 2.05 to 2.10 Å, while one other S atom moves 1.5 Å towards the site, and 4 atoms have between them formed 3 S–S bonds of 2.05 to 2.10 Å.", "At a charge of −2 or above, the vacancy's holes can bond the anions around it in many ways. So further starting structures brought those anions together, or moved one towards the empty site. The most promising new structures, if any, were also relaxed in r²SCAN, and count where it finds them clearly lower. A still lower one isn't ruled out. Not every starting structure settled in the search for a distortion that traps a hole at a charge of −4, so a lower state at a charge of −3 may have been missed.", "At a charge of −4 and −3 it has in effect become Ag on Si's site beside a vacancy of Ag. No barrier to that change was calculated, so a plain vacancy may persist, with other levels. Only the nearest neighbours are listed, so longer bonds may be left out.", "The study in r²SCAN has these doubts, which the hybrid hasn't tested. With the Fermi level at the conduction-band bottom, Be on Si's site and a distant vacancy of Be together cost 2.8 eV less, so there this vacancy may turn into such a pair.", "HSE06 often makes so wide a gap too narrow, by a few tenths of an eV or, in the widest, by over 2 eV, so levels may lie further from one edge or both than is given, and one just inside the true gap may be missed.", "Separate calculations, on this crystal or similar ones, suggest that, at a charge of −3 or −4, the vacancy may have a lower structure than this search found. So the values that this is estimated to change most aren't given, and others may be off by some tenths of an eV. The other values and notes are for the structures that were found, which may persist behind a barrier that wasn't calculated."]}, "run_times": {"this_property": ["Our DFT code, r²SCAN single point (8 atoms, 4×4×4 k-mesh): 11 s on 4 vCPUs (AMD EPYC 7R43).", "Our DFT code, HSE06 single point with band energies (8 atoms, 4×4×4 k-mesh, bands at 1 k-point): 13 s on 16 vCPUs (AMD EPYC).", "Our DFT code, r²SCAN single point with band energies (8 atoms, 5×5×5 k-mesh, bands at 4 k-points): 7 s on 4 vCPUs (Intel Xeon 6975P-C).", "Our DFT code, r²SCAN DFPT Γ-point phonons, permittivity and Born charges with their ground state (8 atoms, 5×5×5 k-mesh, further k-points of its own for the field's response): 87 s on 4 vCPUs (Intel Xeon Platinum 8488C).", "pydefect, finite-size charge corrections, 62 runs: 2 to 5 s each on 4 vCPUs, summing to 2.5 min.", "Its runs, timed or not, include those on the perfect crystal, and the semilocal search for the defect's structures."]}}